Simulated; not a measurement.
{"formula": "CuZnSi4O10", "space_group": "P4/ncc", "property": "effective masses", "method": {"name": "r²SCAN without spin–orbit coupling or phonons, as the bare bands' conductivity masses, averaged over each edge's carriers at 300 K", "program": "The DFT code and BoltzTraP2 26.3.1"}, "notes": ["A carrier's mass is the harmonic mean over directions.", "The distance to the next band is the least at one k-point, among the states within 0.1 eV of the edge.", "The moments are held in their order, which a real crystal may have lost at 300 K. Another order, even of nearly the same energy, can halve or double a heavy mass.", "Values are capped at 50 mₑ. A heavier mass is only rough, and the interpolation's noise can make it far too light.", "The remaining notes are on the crystal's structure and ground state.", "r²SCAN can choose the wrong magnetic order, or give one to a crystal that really has none."], "caution": "Some of these results are doubtful; see the notes after them.", "values": {"electron_mass_mₑ": 32, "electron_masses_by_direction_mₑ": {"in the ab plane": 21, "along c": "over 50"}, "electron_density_of_states_mass_mₑ": 18, "effective_density_of_conduction_states_at_300_K_per_cm3": 1.8e+21, "conduction_bottom_at": "Γ", "distance_to_the_next_conduction_band_of_its_spin_eV": 0.0, "hole_mass_mₑ": 20, "hole_masses_by_direction_mₑ": {"in the ab plane": 14, "along c": "over 50"}, "hole_density_of_states_mass_mₑ": 15, "effective_density_of_valence_states_at_300_K_per_cm3": 1.4e+21, "valence_top_at": "M", "distance_to_the_next_valence_band_of_its_spin_eV": 0.0}, "structure": {"origin_choice": 2, "cell": {"a": 7.152, "c": 14.722}, "sites": [["Cu", "4c", 0.25, 0.25, 0.0697], ["Zn", "4b", 0.75, 0.25, 0], ["Si", "16g", 0.0114, 0.5859, 0.1439], ["O", "8f", 0.5571, 0.4429, 0.25], ["O", "16g", 0.0022, 0.692, 0.6239], ["O", "16g", 0.0125, 0.6686, 0.4257]], "relaxed_in": "r²SCAN", "starting_structure": "a calculated one from the Alexandria database"}, "ground_state": {"method": "r²SCAN", "program": "dft", "energy_above_hull_meV_per_atom": 72, "magnetic_order": "antiferromagnetic", "kind_of_order_is_decided_in_this_method": false}, "notes_on_the_results": {"notes": ["Electrons, whose edge lies at Γ: 21.3 mₑ in the ab plane and 7100 along c, with a harmonic mean of 32.0. Their density-of-states mass, with all bands and valleys, is 17.6 mₑ. Two bands of one spin meet at the edge, to within 5 meV.", "The valence band comes within 0.02 eV of its top at Γ too.", "Holes, whose edge lies at M: 13.6 mₑ in the ab plane and 910 along c, with a harmonic mean of 20.3. Their band comes within 0.02 eV of that edge at Γ, where the gap counts as direct. Their density-of-states mass, with all bands and valleys, is 14.7 mₑ. Two bands of one spin meet at the edge, to within 5 meV.", "The gap of these bands, 2.03 eV, is well under HSE06's, 4.37, but HSE06 can overstate the gaps of such compounds, so either may be the nearer.", "The remaining notes are on the crystal's structure and ground state.", "The magnetic order is undecided, since the lowest states are too close to rank with confidence.", "The gap depends on the order: in r²SCAN and on the same k-points, another state, with a net moment of 0.5 μB per formula unit, has a gap that is 0.22 eV narrower.", "Without a U, the gap in r²SCAN of a compound with moments on an open d shell can be several times too narrow."], "on_the_method": {"known_error": "We have no test on magnets or on bands as narrow as its electrons' and holes', whose masses depend strongly on the functional, and whose real carriers often hop as small polarons."}}, "run_times": {"this_property": ["r²SCAN single point with band energies, 6 runs (64 atoms, 64 k-points, spin-polarised): from 41 s (bands at 15 k-points) to 4.1 min (bands at 160 k-points) on 16 vCPUs (AMD EPYC), summing to 19 min.", "BoltzTraP2, band interpolation and Boltzmann transport (64 atoms, 12 bands, 46 irreducible k-points): 3 s on 4 vCPUs (AMD EPYC).", "Together these used 5.0 vCPU-hours."]}}